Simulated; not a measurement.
{"formula": "Al2O3", "space_group": "P1", "property": "spin–orbit splittings at the band edges", "method": {"name": "r²SCAN with spin–orbit coupling", "program": "dft", "known_error": "In our tests on 11 semiconductors with no atom heavier than tellurium, r²SCAN's split-off energies were typically 5% under the measured ones (in Carrier and Wei, arXiv:cond-mat/0403409), while its gaps are usually too narrow, and its spin splittings have had only one test against measurement (Sakano et al., arXiv:1205.3005)."}, "notes": ["The bands, and so the gap, were made self-consistent with spin–orbit coupling, with no atom moved.", "Coordinates of k are in the reciprocal axes of the conventional cell.", "The remaining notes are on the crystal's structure and ground state.", "The gap in r²SCAN is typically 20 to 30% too narrow, by our tests."], "values": {"r²SCAN_gap_without_the_coupling_eV": 5.01, "r²SCAN_gap_with_the_coupling_eV": 5.01, "valence_top_at": "near k = (−0.04, 0.08, 0.25)", "conduction_bottom_at": "Γ", "valence_spin_splitting_meV": 0, "conduction_spin_splitting_meV": 0, "conduction_spin_splitting_coefficient_α_eV_Å": "under 0.05"}, "measured": ["Measured on Al2O3 (phase not stated): band gap 8.8 eV.", "Measured on Al2O3 (sapphire, R-3c): band gap 9.0 eV (300 K).", "Measured on Al2O3 (R-3c): band gap 9.0 eV."], "structure": {"cell": {"a": 5.552, "b": 5.562, "c": 9.253, "alpha": 79.32, "beta": 81.29, "gamma": 60.16}, "sites": [["Al", "1a", 0, 0, 0], ["Al", "1a", 0.0058, 0.4801, 0.0036], ["Al", "1a", 0.0793, 0.656, 0.3015], ["Al", "1a", 0.1894, 0.734, 0.7361], ["Al", "1a", 0.407, 0.4298, 0.5091], ["Al", "1a", 0.4239, 0.9477, 0.4887], ["Al", "1a", 0.4941, 0.9245, 0.1925], ["Al", "1a", 0.5109, 0.484, 0.002], ["Al", "1a", 0.5284, 0.0382, 0.8089], ["Al", "1a", 0.8991, 0.3894, 0.674], ["O", "1a", 0.0835, 0.5735, 0.6221], ["O", "1a", 0.0968, 0.0592, 0.6159], ["O", "1a", 0.1509, 0.6396, 0.105], ["O", "1a", 0.164, 0.1268, 0.1029], ["O", "1a", 0.2887, 0.3035, 0.3799], ["O", "1a", 0.3, 0.7633, 0.3655], ["O", "1a", 0.3417, 0.3843, 0.8694], ["O", "1a", 0.3454, 0.8394, 0.8692], ["O", "1a", 0.5528, 0.5826, 0.6097], ["O", "1a", 0.559, 0.0842, 0.6132], ["O", "1a", 0.656, 0.1316, 0.0942], ["O", "1a", 0.6646, 0.6218, 0.0988], ["O", "1a", 0.7238, 0.8115, 0.3481], ["O", "1a", 0.8588, 0.3507, 0.875], ["O", "1a", 0.8783, 0.8451, 0.868]], "relaxed_in": "r²SCAN", "starting_structure": "a calculated one from the Alexandria database"}, "ground_state": {"method": "r²SCAN", "program": "dft", "energy_above_hull_meV_per_atom": 97, "magnetic_order": "none"}, "notes_on_the_results": {"notes": ["Without the coupling, neither edge is a threefold level that lies clear of the other bands, so no split-off energy is given.", "Spins at the valence edge: the band's two branches lie within 1 meV of each other. The edge is a valley away from the k-points at which time reversal makes them meet, so it has no linear coefficient.", "Spins at the conduction edge: the band's two branches lie within 1 meV of each other. Near Γ they have no splitting that is linear in k, or one with a coefficient under 0.05 eV Å.", "The remaining notes are on the crystal's structure and ground state.", "The crystal lies 97 meV per atom above another structure of this formula, a measured one (COD 2300448) in space group R-3c."]}, "run_times": {"this_property": ["r²SCAN+SOC single point with band energies (25 atoms, 48 k-points, with a search for the band edges over many further k-points): 79 s on 16 vCPUs (Intel Xeon)."]}}